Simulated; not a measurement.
{"formula": "Ca6MgPd2", "space_group": "Immm", "property": "plasma frequency and Fermi velocity", "method": {"name": "r²SCAN", "program": "The DFT code and BoltzTraP2 26.3.1", "known_error": "In our tests on 28 metals, its plasma frequencies missed the measured ones by 13% in the median and were mostly too high, most of all in the magnets Fe and FeSn, at 1.7 and 2.6 times the measured."}, "notes": ["BoltzTraP2 interpolated the bands from 1245 irreducible k-points. The sums over the Fermi surface are at 300 K, without spin–orbit coupling. The plasma frequency is Drude's, unscreened. All electrons are taken to have one mean free path λ, which isn't calculated. Correlations that make electrons heavier are left out."], "structure": {"cell": {"a": 9.868, "b": 9.989, "c": 11.186}, "sites": [["Ca", "8l", 0, 0.1997, 0.2436], ["Ca", "8m", 0.3216, 0, 0.3396], ["Ca", "8n", 0.2954, 0.1789, 0], ["Mg", "2a", 0, 0, 0], ["Mg", "2c", 0.5, 0.5, 0], ["Pd", "4g", 0, 0.2898, 0], ["Pd", "4j", 0.5, 0, 0.1294]], "relaxed_in": "r²SCAN", "starting_structure": "a calculated one from the Alexandria database"}, "values": {"plasma_frequency_eV": 2.7, "rms_fermi_velocity_1e5_m_per_s": 3.62, "resistivity_times_mean_free_path_1e-16_ohm_m2": 26.4, "lowest_plasma_frequency_eV": 2.43, "highest_plasma_frequency_eV": 2.85, "resistivity_times_mean_free_path_along_best_axis_1e-16_ohm_m2": 24.4, "resistivity_times_mean_free_path_along_worst_axis_1e-16_ohm_m2": 29.9}, "ground_state": {"method": "r²SCAN", "program": "dft", "energy_above_hull_meV_per_atom": 19, "magnetic_order": "none"}, "notes_on_the_results": {"notes": ["The plasma frequency is 2.85 eV along b, 2.81 along a and 2.43 along c, with a root mean square of 2.70. On their own k-mesh, these sums have 0.65 states per eV and atom at the Fermi level.", "The resistivity times λ is 24.4 × 10⁻¹⁶ Ω m² along a, 25.4 along b and 29.9 along c, with a harmonic mean of 26.4."]}, "run_times": {"this_property": ["r²SCAN single point with band energies, 10 runs (18 atoms, 96 k-points): from 20 s (bands at 38 k-points) to 64 s (bands at 622 k-points) on 16 vCPUs (AMD EPYC), summing to 8.2 min.", "BoltzTraP2, band interpolation and Boltzmann transport, 5 runs (18 atoms, 11 bands): from 2 s (38 irreducible k-points) to 9 s (1,245 irreducible k-points) on 4 vCPUs (AMD EPYC), summing to 19 s.", "Together these used 2.2 vCPU-hours."]}}